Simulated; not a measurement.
{"formula": "Pr11Ni4In9", "space_group": "Cmmm", "property": "magnetic ground state among collinear orders", "method": {"name": "r²SCAN", "program": "our DFT code", "known_error": "On metals of V to Ni other than oxides and halides in our tests, it told rightly whether a magnet has a net moment or is an antiferromagnet in 82 of 96, made strong magnets' net moments 14% too large on average, and gave moments to 13 of 22 that have no magnetic order. Its competing phases and elements may have used any of our builds. Put on one zero, their energies agreed within 0.13 meV per atom in nine of ten, but about one magnetic run in fifty ended in another state."}, "notes": ["Pr is calculated as trivalent, with its 4f electrons held in the core, so their moment and levels are left out. Its PAW file is pslibrary's, regenerated with an added f projector that was set by agreement with VASP."], "values": {"magnetic_order_without_4f_moments": "none", "kind_of_order_is_decided_in_this_method": true, "net_moment_without_4f_moments_μB_per_formula_unit": 0.0}, "structure": {"cell": {"a": 14.902, "b": 22.326, "c": 3.799}, "sites": [["Pr", "2a", 0, 0, 0], ["Pr", "4g", 0.3134, 0, 0], ["Pr", "4i", 0, 0.1625, 0], ["Pr", "4i", 0, 0.3748, 0], ["Pr", "8p", 0.2473, 0.1694, 0], ["Ni", "8q", 0.1538, 0.3984, 0.5], ["In", "2c", 0.5, 0, 0.5], ["In", "8q", 0.1015, 0.2659, 0.5], ["In", "8q", 0.1515, 0.0692, 0.5]], "relaxed_in": "r²SCAN", "starting_structure": "a calculated one from the Materials Project"}, "ground_state": {"method": "r²SCAN", "program": "our DFT code", "energy_above_hull_meV_per_atom": 0}, "notes_on_the_results": {"notes": ["No lower state came from starting with parallel or opposed spins."]}}